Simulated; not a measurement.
{"property": "core-level binding energies and their shifts (XPS)", "surface": "bare W(110)", "species": "SiH3(NSi2H6) (trisilylamine), adsorbed whole. 3 of its Si are each bonded to 2 W of the surface; 6 of its H are each bonded to 1 W of the surface; its N is bonded to 1 W of the surface.", "structure_from": "r²SCAN+rVV10 in our DFT code relaxed it, after a search with a learned potential. It's the lowest structure found in which the adsorbate stays whole, but the search also met a lower product of a reaction. In that functional it lies at -6.92 eV from the clean slab and the free adsorbate.", "series": ["Core levels after adsorption of the monoaminosilanes on bare W(110), changing the amino group", "Core levels after adsorption of SiH3(NSi2H6) on the close-packed faces of bare metals, changing the metal", "Core levels after adsorption of SiH3(NSi2H6) on the metals, nitrides and oxides that meet in selective deposition, changing the surface"], "slab": "The slab was cut from the bulk crystal, with 4 atomic layers. The lowest 2 are held at the bulk's places. Here its cell has 64 W, 3 Si, 9 H and N in all, on 1.13 nm², which makes 0.88 of the added species per nm².", "definition": "A binding energy is the energy that takes one electron out of that atom's core shell, with the other electrons relaxed and the nuclei held, as in the main line of an X-ray photoelectron spectrum (XPS). It counts from the Fermi level. For a shift from a gas, the clean face's work function is added. A shift is this line less the other, so that a positive one is a higher binding energy. Its initial-state part is the change in the depth of the shell's Kohn–Sham level without a hole, and its final-state part is the rest, which is negative where the hole is better screened. Satellites, multiplets and vibrations are left out.", "method": "Plane-wave PAW DFT in VASP 6.6.1, in r²SCAN, RPBE and PBEsol, all on that one structure, with a cutoff of 450 eV, real-space projectors, Gaussian smearing of 0.15 eV, a Γ-centred 3×3 mesh, and the Coulomb kernel cut off across the vacuum. The PAW files are W_sv_GW, Si_GW, H and N_GW. Each energy is the difference of two self-consistent total energies, with and without the hole (ΔSCF). The hole is spherical and has no spin, and the rest of the core is frozen. The runs have no spin. The electron goes to the Fermi level. Our own classical correction, for a charge and its mirror image with the calculated dipole, takes out the repulsion of the hole's periodic images. Charges are Bader's, from critic2, and count the hole's own. They're only a rough guide to a shift, since a hole makes its atom's basin swell, and the border between two atoms of one element moves easily. So a species' gain of Bader electrons overstates what the hole draws from the slab, most of all where its atom is bonded to the surface. A bond here is a distance within about 0.4 Å of the sum of two covalent radii. For H that is 0.3 Å, but one of the species' that bridges to the surface stays bonded until it's about a fifth further off than in the free molecule.", "scale": "The calculation gives only differences, so each functional is made to match one measured line of each element, which no shift depends on: Si 2p3/2 at 107.1 eV in SiH4 gas (our estimate from the 107.3 eV that Ozaki et al., 2016 give for Si 2p, which we take for the doublet's centre); N 1s at 405.52 eV in NH3 gas (as given by Jana and Herbert, 2023); W 4f7/2 at 31.4 eV from the Fermi level in tungsten (as given by the X-Ray Data Booklet).", "known_errors": "Our lab check was on faces of metals, clean and with atoms or small molecules. r²SCAN missed 19 measured shifts of the substrate's own top atoms by 0.07 eV on average, or 20% of their mean size (RPBE by 0.06 eV and PBEsol by 0.06 eV), and by 0.1 at most, and had the right sign in 15 of the 15 of 0.2 eV or more. It missed 34 binding energies by 0.20 eV on average, or 0.05% (RPBE by 0.26 eV and PBEsol by 0.27 eV), and by 0.7 at most. In a change of those from one species or surface to another it missed by 0.29 eV, or 23% of the changes' mean size. That met our own marks. It had no case like this one, with such a species on this sort of substrate, so these values' errors may be larger. On the molecules by which we chose the PAW files, r²SCAN's shifts differed on average from those of all-electron PySCF, whose whole core relaxes, by 0.18 eV for Si (7%; 6 molecules; 0.11 eV in the final-state part alone), 0.04 eV for N (1%; 8 molecules; 0.02 eV in the final-state part alone) and 0.07 eV for W (1%; 4 molecules; 0.03 eV in the final-state part alone). In tests on Al, Cu or Ru, a line moved by 0.02 eV on average and 0.07 at most with the holes twice as far apart, at the same coverage (6 holes, in PBEsol); by 0.01 eV on average and 0.02 at most with a finer k-mesh (6 holes, in PBEsol); by 0.04 eV on average and 0.14 at most with a cutoff of 600 eV and exact projectors (6 holes, in r²SCAN). At the top of a tall species the holes' distance moved one by 0.11 eV. No thicker slab of a metal was tested. No shift of a surface species from a free molecule was checked against measurements, and such a one also has the error of the face's vacuum level. The lines are for this coverage, and include the field of the species in the other cells. In three PBEsol tests outside metals, a quarter of the coverage moved a line by 0.14 to 0.37 eV, or 14 to 27% of the species' change to the vacuum level. A line also depends on its structure: bonds 0.02 Å shorter moved one molecule's Hf 4f by 0.22 eV.", "doubts_on_the_structure": ["It counts as whole, but has 2 Si–H bonds stretched by over 18%, and so has gone part of the way to a reaction."], "substrate": {"about": "Its own lines are of a hole in a supercell of 64 atoms of the bulk crystal, at the slab's calculated lattice. The scales' crystals have lattices of their own, so even a pure metal's line can differ a little from the one that sets its scale.", "binding_energy_eV": {"W 4f7/2": {"r²SCAN": 31.39, "RPBE": 31.39, "PBEsol": 31.39}}, "clean_face's_work_function_eV": {"r²SCAN": 4.92, "RPBE": 4.68, "PBEsol": 4.92}, "work_function_with_the_species_in_r²SCAN_eV": 4.65}, "lines": [{"line": "Si 2p3/2", "atom": "Si1", "which_is": "Si in SiH3(NSi2H6), bonded to 3 H and N, and to 2 W of the surface", "atoms_like_it_with_itself": 1, "bond_lengths_ang": {"H": [1.48, 1.7, 1.7], "N": [1.83], "surface W": [2.57, 2.57]}, "height_over_the_clean_face's_outermost_heavy_atom_ang": 2.0, "binding_energy_eV": {"r²SCAN": 100.52, "RPBE": 100.51, "PBEsol": 100.5}, "shifts": [{"from": "free SiH3(NSi2H6)'s Si bonded to 3 H and N", "eV": {"r²SCAN": -1.73, "RPBE": -1.89, "PBEsol": -1.69}, "initial-state_part_in_r²SCAN_eV": 1.29, "final-state_part_in_r²SCAN_eV": -3.02}], "in_r²SCAN": {"bader_charge_without_and_with_the_hole_e": [1.96, 1.01], "species'_gain_of_bader_electrons_with_the_hole": 1.04, "correction_for_the_hole's_images_already_included_eV": -0.01}}, {"line": "N 1s", "atom": "N2", "which_is": "N in SiH3(NSi2H6), bonded to 3 Si, and to W of the surface", "atoms_like_it_with_itself": 1, "bond_lengths_ang": {"Si": [1.83, 1.83, 1.83], "surface W": [2.26]}, "height_over_the_clean_face's_outermost_heavy_atom_ang": 2.2, "binding_energy_eV": {"r²SCAN": 397.4, "RPBE": 397.43, "PBEsol": 397.61}, "shifts": [{"from": "free SiH3(NSi2H6)'s N bonded to 3 Si", "eV": {"r²SCAN": -1.56, "RPBE": -1.68, "PBEsol": -1.49}, "initial-state_part_in_r²SCAN_eV": 1.4, "final-state_part_in_r²SCAN_eV": -2.96}], "in_r²SCAN": {"bader_charge_without_and_with_the_hole_e": [-2.2, -1.73], "species'_gain_of_bader_electrons_with_the_hole": 0.91, "correction_for_the_hole's_images_already_included_eV": -0.01}}, {"line": "Si 2p3/2", "atom": "Si3", "which_is": "Si in SiH3(NSi2H6), bonded to 3 H and N, and to 2 W of the surface", "atoms_like_it_with_itself": 2, "bond_lengths_ang": {"H": [1.48, 1.71, 1.77], "N": [1.83], "surface W": [2.52, 2.66]}, "height_over_the_clean_face's_outermost_heavy_atom_ang": 2.1, "binding_energy_eV": {"r²SCAN": 100.6, "RPBE": 100.59, "PBEsol": 100.59}, "shifts": [{"from": "free SiH3(NSi2H6)'s Si bonded to 3 H and N", "eV": {"r²SCAN": -1.64, "RPBE": -1.81, "PBEsol": -1.6}, "initial-state_part_in_r²SCAN_eV": 1.41, "final-state_part_in_r²SCAN_eV": -3.05}], "in_r²SCAN": {"bader_charge_without_and_with_the_hole_e": [1.95, 1.02], "species'_gain_of_bader_electrons_with_the_hole": 1.02, "correction_for_the_hole's_images_already_included_eV": -0.01}}, {"line": "W 4f7/2", "atom": "W4", "which_is": "surface W bonded to H and 10 W, and to Si of the species", "atoms_like_it_with_itself": 6, "bond_lengths_ang": {"H": [1.82], "W": "2.70 to 3.19", "species Si": [2.57]}, "height_over_the_clean_face's_outermost_heavy_atom_ang": 0.1, "binding_energy_eV": {"r²SCAN": 31.11, "RPBE": 31.12, "PBEsol": 31.11}, "shifts": [{"from": "the substrate's own line", "eV": {"r²SCAN": -0.28, "RPBE": -0.27, "PBEsol": -0.28}, "initial-state_part_in_r²SCAN_eV": -0.21, "final-state_part_in_r²SCAN_eV": -0.07}], "in_r²SCAN": {"bader_charge_without_and_with_the_hole_e": [0.17, -0.47], "range_of_the_like_atoms'_initial-state_shifts_from_this_one_eV": [-0.11, 0.11], "correction_for_the_hole's_images_already_included_eV": 0.0}}, {"line": "W 4f7/2", "atom": "W5", "which_is": "surface W bonded to 10 W, and to N of the species", "atoms_like_it_with_itself": 1, "bond_lengths_ang": {"W": "2.68 to 3.14", "species N": [2.26]}, "height_over_the_clean_face's_outermost_heavy_atom_ang": 0.0, "binding_energy_eV": {"r²SCAN": 31.3, "RPBE": 31.3, "PBEsol": 31.3}, "shifts": [{"from": "the substrate's own line", "eV": {"r²SCAN": -0.09, "RPBE": -0.09, "PBEsol": -0.09}, "initial-state_part_in_r²SCAN_eV": 0.03, "final-state_part_in_r²SCAN_eV": -0.12}], "in_r²SCAN": {"bader_charge_without_and_with_the_hole_e": [0.34, -0.32], "correction_for_the_hole's_images_already_included_eV": 0.0}}], "agreement_of_the_functionals": {"shifts_whose_sign_they_agree_on": 4, "shifts_whose_sign_they_disagree_on": 0, "other_shifts_within_0.1_eV_of_zero_in_one_or_more": 1, "their_mean_span": "0.13 eV, or 12% of the shifts' mean size"}, "clean_face's_top_atoms'_binding_energies_in_r²SCAN_eV": ["W bonded to 10 W, 0.0 Å deep: 31.16", "W bonded to 14 W, 2.2 Å deep: 31.40"], "structure": {"about": "In Å, with z along the outward normal. The atoms with lines are numbered, and the rest of the species and the slab's nearest atoms follow.", "cell_ang": [[10.951, 0.0, 0.0], [-3.65, 10.325, 0.0], [0.0, 0.0, 21.0]], "atoms": ["Si1 0.00 0.00 0.00", "N2 -1.48 1.05 0.20", "Si3 -3.11 0.24 0.06", "W4 1.26 1.04 -1.98", "W5 -1.51 1.06 -2.06", "Si -1.27 2.86 0.06", "H -2.88 3.52 -0.23", "H 0.38 3.26 -0.14", "H -1.27 3.38 1.45", "H 1.21 1.18 -0.17", "H 0.50 -0.36 1.35", "H -0.72 -1.53 -0.17", "H -4.28 1.54 -0.23", "H -2.95 -1.44 -0.14", "H -3.61 0.07 1.45", "W -2.47 3.67 -2.00", "W -0.56 -1.53 -1.98", "W -4.28 1.10 -2.00", "W 0.29 3.64 -1.95", "W -3.34 -1.48 -1.95", "W -2.44 -0.23 -4.21", "W -0.60 2.37 -4.21", "W 3.96 1.07 -2.03", "W 2.16 -1.53 -2.03", "W 0.30 -0.21 -4.22", "W 2.14 2.39 -4.21", "W 5.76 3.67 -2.01", "W 3.04 -0.21 -4.20", "W -3.34 2.36 -4.22", "W 3.04 3.65 -2.03", "W 0.31 -4.09 -2.03", "W 4.88 6.24 -2.03"]}, "run_times": ["the ground state of a slab in VASP, in PBEsol and then RPBE and then r²SCAN (77 atoms): 4,524 s on 16 vCPUs (AMD EPYC).", "a core hole of a slab in VASP, in PBEsol and then RPBE and then r²SCAN, 5 runs (77 atoms): 3,004 to 9,616 s each on 16 vCPUs (AMD EPYC, Intel Xeon)."]}